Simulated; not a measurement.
{"material": "amorphous Sb₂₁Se₇₉", "family": "chalcogenide glasses", "design": {"Ge": 0, "As": 0, "Sb": 21, "Si": 0, "Ga": 0, "chalcogens": {"Se": 100}}, "nominal_atomic_percent": {"Sb": 21, "Se": 79.0}, "method": "Two learned potentials were used, both NEPs fitted to r²SCAN-D3. The second is the first, fitted further with 1,739 structures of Sb with S, Se or Te. The first cooled 16 melts of about 400 atoms from 1400 K at 0.5 K/ps in LAMMPS. The second cooled 16 melts of about 400 atoms from 1400 K at 0.5 K/ps in LAMMPS. The melts were cooled under 0.1 GPa, which was then released. The density and the number density are the first potential's, at 300 K, over the 16 of its glasses that stayed amorphous. The neighbours are the second's, at 300 K, over the 16 of its own that stayed amorphous, and its density is given apart, as that hasn't been compared with measurements. The mean coordination counts an atom's neighbours, which lie within 1.18 times the sum of the covalent radii. The neighbours are counted in the same way. The rest are means over small cells of about 79 atoms, which the second potential quenched faster, at its own density. r²SCAN-D3 in the DFT code relaxed the atoms without spin, with the volume held, and HSE06 was run on the result. A gap lies between a cell's highest filled and lowest empty levels at Γ. The gap without tail states leaves about four orbitals per hundred atoms out of each band. The formation energy is from the elements' crystals, with no correction. The quench is many orders of magnitude faster than any real melt's, and the glass has no hydrogen or pores, so a deposited film may be denser or lighter. This composition may crystallise or unmix when it is really melted. The potentials' structures are approximate, which can leave the gaps a little too narrow, and the second's haven't been compared with measurements. No glass with Sb and without Ge was compared with measurements. In such selenides the first potential has given Sb four Se at 2.72 Å, where measured Ge–Ga–Sb–Se glasses have three at 2.58 Å, so its network, and with it the density, may be an artefact.", "check_against_measurements": {"summary": "This method's density was compared with 44 bulk chalcogenide glasses. It was 5% low on average and 12% low at worst, and a change between any two was off by 4.4% (root mean square). Between like glasses of one series it did no better than keeping the volume of an atom constant. The error follows the composition, for a reason that is unchecked. Ge–As–Se glasses with at most 25% Ge and at least 60% Se were 6 to 10% too light and GeS₂ 12%, while selenides with 33 to 40% Ge were within 2%, glasses with Ga within about 3%, and tellurides 0 to 5% too light. The number density is the same quantity over the known mean mass, so it has the same errors. No deposited film was compared, and nor was any gap, formation energy or coordination number.", "properties": {"density": {"bar": "met", "least_change_taken_as_resolved": "13%"}, "number density": {"bar": "met", "least_change_taken_as_resolved": "13%"}}}, "density_g_per_cm3": {"mean": 4.818, "standard_error": 0.007}, "atoms_per_nm3": {"mean": 32.984, "standard_error": 0.048}, "mean_coordination": {"mean": 2.271, "standard_error": 0.007}, "formation_energy_ev_per_atom": {"mean": -0.046, "standard_error": 0.004}, "r2scan_gap_ev": null, "r2scan_gap_without_tail_states_ev": {"mean": 1.549, "standard_error": 0.017}, "hse06_gap_ev": null, "hse06_gap_without_tail_states_ev": {"mean": 2.049, "standard_error": 0.016}, "each_glass_density_g_per_cm3": [4.814, 4.819, 4.813, 4.857, 4.847, 4.818, 4.842, 4.767, 4.786, 4.818, 4.86, 4.791, 4.777, 4.846, 4.816, 4.808], "neighbours": {"Sb": {"Se": {"number": 3.158, "distance_angstrom": 2.669}}, "Se": {"Sb": {"number": 0.839, "distance_angstrom": 2.669}, "Se": {"number": 1.196, "distance_angstrom": 2.363}}}, "small_cells": {"asked": 6, "relaxed": 6, "with_hse06": 6, "whose_relaxation_ended_early": 0, "with_crystalline_order": 0}, "second_potentials_density_g_per_cm3": {"mean": 4.636, "standard_error": 0.008}, "notes_on_the_results": {"why_null": "Values of r2scan_gap_ev and hse06_gap_ev that aren't known to be sound are left out."}, "run_times": ["the first learned potential's quench at 0.5 K/ps in LAMMPS, 4 melts to a run, 4 runs (400 atoms): 5,734 to 6,697 s each on 4 vCPUs (AMD EPYC).", "the second learned potential's quench at 0.5 K/ps in LAMMPS, 16 melts to a run: 6,001 s on 16 vCPUs (AMD EPYC).", "the second learned potential's quench of small cells in LAMMPS, 6 cells to a run: 129 s on 8 vCPUs (AMD EPYC).", "r²SCAN-D3 relaxation of the atoms in the DFT code, 6 cells to a run: 391 s on 16 vCPUs (AMD EPYC).", "HSE06 single point, 6 cells to a run: 389 s on 16 vCPUs (Intel Xeon).", "r²SCAN-D3 single point, 6 cells to a run: 84 s on 16 vCPUs (Intel Xeon)."]}